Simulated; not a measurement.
{"series": "The residual resistivity of amorphous Ni–Al–C with Ni:Al about 4:1", "what_changes": "the share of C", "about": "These values are gathered from the members' own records, and the series may have further members that aren't given here. A pair of members is compared in the methods that have both. The methods disagree on it if two put it in opposite orders, each by more than any stated margin, and it's otherwise too close to tell if one is within that margin. Signs are counted likewise. A percentage is null where the mean size is within the margin. Agreement between methods doesn't show that they're right.", "quantities": [{"quantity": "the residual resistivity, in µΩ·cm", "methods_and_checks": ["The Kubo–Greenwood formula on plane-wave DFT in VASP, with our own extrapolation from an added scattering rate η to none, in three glasses of about 140 atoms that a learned potential quenched, with their atoms at rest after relaxations by a learned potential and then PBEsol. The cells' scatter leaves a value unsure by several per cent or more, in all the methods alike, so close members' order is unsure. We haven't tested the size of the glass's cell, or the speed of its quench. This method missed its lab check on glasses. r²SCAN (or PBEsol, for one with moments) was off by a factor of 1.5 on average, where our limit for passing is 1.35, against the measured resistivities of 14 amorphous alloys of transition metals with Si, Al or N. It was too low for 12 of them, and sevenfold too low for the richest in Si. It also put two of Ti with Si in the wrong order, among three pairs that differ only in composition. All were of two elements, only one had N, and none had Cu, Ru, Rh, Ir, B, C, O or two transition metals."], "members": [{"member": "10.0 at.% C", "note": "Its moments began parallel, and its electrons' spins never flip. Unaligned moments or spin–orbit coupling could raise the value. r²SCAN tends to overestimate metals' moments. Up to 2 of a cell's light atoms ended within 1.6 Å of another, and so are bonded to each other.", "PBEsol": 94.6, "r²SCAN": 97.0, "LDA": 93.5}, {"member": "25.0 at.% C", "note": "Up to 22 of a cell's light atoms ended within 1.6 Å of another, and so are bonded to each other.", "PBEsol": 188.0, "r²SCAN": 191.0, "LDA": 187.0}, {"member": "40.0 at.% C", "note": "Up to 50 of a cell's light atoms ended within 1.6 Å of another, and so are bonded to each other. A relaxation stopped early, with forces of up to 0.22 eV/Å and pressures of up to 0.2 GPa.", "r²SCAN": 237.0, "PBEsol": 230.0, "LDA": 230.0}], "agreement": {"margin": 10.0, "all methods": {"on_each_member's_sign": {"agree": 3, "disagree": 0}, "on_each_pair's_order": {"agree": 3, "disagree": 0}}, "r²SCAN against PBEsol": {"on_each_member's_sign": {"agree": 3, "disagree": 0}, "on_each_pair's_order": {"agree": 3, "disagree": 0}, "mean_difference": 4.13, "mean_absolute_difference_as_percent_of_the_mean_size": 2.4, "mean_absolute_difference_in_changes_between_members_as_percent_of_their_mean_size": 3.4}, "LDA against PBEsol": {"on_each_member's_sign": {"agree": 3, "disagree": 0}, "on_each_pair's_order": {"agree": 3, "disagree": 0}, "mean_difference": -0.7, "mean_absolute_difference_as_percent_of_the_mean_size": 0.4, "mean_absolute_difference_in_changes_between_members_as_percent_of_their_mean_size": 0.8}}}]}